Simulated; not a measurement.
{"formula": "Na8CeSi6O18", "space_group": "R-3m", "property": "infrared spectrum", "method": {"name": "r²SCAN, from the harmonic vibrations at Γ and the Born charges", "program": "dft", "known_error": "In our tests of r²SCAN on 200 measured infrared and Raman lines of 41 crystals, half of the frequencies were within 1.6% and nine in ten within 7%, soft ones worst, but no intensity was compared with a measurement."}, "notes": ["By symmetry, the optical modes are 8A1g + 13Eg, seen in Raman spectra alone; 13A2u + 19Eu, seen in infrared spectra alone; and 6A1u + 5A2g, seen in neither.", "Only a few kinds of bond are examined in naming a mode's motion, so it may also stretch others.", "The lines are at their harmonic, transverse frequencies, and a negative one is imaginary. Stability away from Γ wasn't calculated. Intensities are areas, averaged over directions and for a mole of the formula as it's written. A relative one has the largest as 100, and is null where symmetry forbids the line. Brackets give the direction of the field that is absorbed. Only the main shares of the kinetic energy are given.", "The remaining notes are on the crystal's structure and ground state.", "The gap in r²SCAN is typically 20 to 30% too narrow, by our tests."], "caution": "Some of these results are doubtful; see the notes after them.", "structure": {"cell": {"a": 10.471, "c": 13.319}, "sites": [["Na", "6c", 0, 0, 0.2512], ["Na", "9d", 0.5, 0, 0.5], ["Na", "9e", 0.5, 0, 0], ["Ce", "3a", 0, 0, 0], ["Si", "18h", 0.1497, 0.8503, 0.5666], ["O", "18g", 0.2511, 0, 0.5], ["O", "18h", 0.0943, 0.9057, 0.1075], ["O", "18h", 0.1141, 0.8859, 0.675]], "relaxed_in": "r²SCAN", "starting_structure": "a measured one from the Crystallography Open Database"}, "values": {"infrared_active_lines": 32, "strongest_line_cm-1": null, "as_calculated_for_the_unstable_structure": {"strongest_line_cm-1": 899, "its_intensity_km_per_mol": 6692, "total_intensity_km_per_mol": 22503, "highest_polar_longitudinal_frequency_cm-1": 1182, "lines": [{"frequency_cm-1": -54, "symmetry": "A2g", "relative_intensity": null, "raman_active": false, "kinetic_energy": "O 96%", "motion": "bends Si₆O₁₈ groups"}, {"frequency_cm-1": -35, "symmetry": "Eu (⊥ c)", "relative_intensity": 3, "raman_active": false, "kinetic_energy": "O 61%, Na 36%", "motion": "bends Si₆O₁₈ groups"}, {"frequency_cm-1": -13, "symmetry": "A1u", "relative_intensity": null, "raman_active": false, "kinetic_energy": "O 82%, Na 16%", "motion": "bends Si₆O₁₈ groups"}, {"frequency_cm-1": 42, "symmetry": "A2g", "relative_intensity": null, "raman_active": false, "kinetic_energy": "O 78%, Si 22%", "motion": "turns Si₆O₁₈ groups"}, {"frequency_cm-1": 57, "symmetry": "Eu (⊥ c)", "relative_intensity": 0, "raman_active": false, "kinetic_energy": "Na 43%, O 38%, Ce 19%"}, {"frequency_cm-1": 90, "symmetry": "Eg", "relative_intensity": null, "raman_active": true, "kinetic_energy": "O 76%, Si 21%", "motion": "turns Si₆O₁₈ groups"}, {"frequency_cm-1": 92, "symmetry": "A2u (∥ c)", "relative_intensity": 0, "raman_active": false, "kinetic_energy": "Na 98%"}, {"frequency_cm-1": 97, "symmetry": "Eu (⊥ c)", "relative_intensity": 6, "raman_active": false, "kinetic_energy": "Na 85%"}, {"frequency_cm-1": 114, "symmetry": "A1u", "relative_intensity": null, "raman_active": false, "kinetic_energy": "Na 82%, O 17%"}, {"frequency_cm-1": 115, "symmetry": "A2u (∥ c)", "relative_intensity": 0, "raman_active": false, "kinetic_energy": "Na 68%, Ce 19%"}, {"frequency_cm-1": 121, "symmetry": "Eu (⊥ c)", "relative_intensity": 3, "raman_active": false, "kinetic_energy": "Na 84%"}, {"frequency_cm-1": 123, "symmetry": "Eg", "relative_intensity": null, "raman_active": true, "kinetic_energy": "O 84%, Si 16%", "motion": "bends Si₆O₁₈ groups"}, {"frequency_cm-1": 135, "symmetry": "Eu (⊥ c)", "relative_intensity": 2, "raman_active": false, "kinetic_energy": "Na 91%"}, {"frequency_cm-1": 139, "symmetry": "A1u", "relative_intensity": null, "raman_active": false, "kinetic_energy": "Na 95%"}, {"frequency_cm-1": 139, "symmetry": "A2u (∥ c)", "relative_intensity": 2, "raman_active": false, "kinetic_energy": "Na 73%, O 16%"}, {"frequency_cm-1": 142, "symmetry": "Eu (⊥ c)", "relative_intensity": 6, "raman_active": false, "kinetic_energy": "Na 43%, O 35%"}, {"frequency_cm-1": 150, "symmetry": "Eg", "relative_intensity": null, "raman_active": true, "kinetic_energy": "O 71%, Na 20%", "motion": "bends Si₆O₁₈ groups"}, {"frequency_cm-1": 159, "symmetry": "Eu (⊥ c)", "relative_intensity": 0, "raman_active": false, "kinetic_energy": "Na 77%"}, {"frequency_cm-1": 161, "symmetry": "A2u (∥ c)", "relative_intensity": 3, "raman_active": false, "kinetic_energy": "Na 59%, O 33%"}, {"frequency_cm-1": 169, "symmetry": "A1g", "relative_intensity": null, "raman_active": true, "kinetic_energy": "Na 53%, O 33%"}, {"frequency_cm-1": 194, "symmetry": "A2u (∥ c)", "relative_intensity": 1, "raman_active": false, "kinetic_energy": "Ce 32%, O 31%, Si 21%"}, {"frequency_cm-1": 210, "symmetry": "A2u (∥ c)", "relative_intensity": 6, "raman_active": false, "kinetic_energy": "Na 74%, O 23%"}, {"frequency_cm-1": 214, "symmetry": "Eu (⊥ c)", "relative_intensity": 1, "raman_active": false, "kinetic_energy": "Na 48%, O 43%"}, {"frequency_cm-1": 216, "symmetry": "A1g", "relative_intensity": null, "raman_active": true, "kinetic_energy": "Na 47%, O 43%"}, {"frequency_cm-1": 224, "symmetry": "Eu (⊥ c)", "relative_intensity": 5, "raman_active": false, "kinetic_energy": "O 41%, Na 27%, Ce 23%"}, {"frequency_cm-1": 226, "symmetry": "Eg", "relative_intensity": null, "raman_active": true, "kinetic_energy": "Na 72%, O 25%"}, {"frequency_cm-1": 236, "symmetry": "Eu (⊥ c)", "relative_intensity": 1, "raman_active": false, "kinetic_energy": "Na 78%, O 19%"}, {"frequency_cm-1": 250, "symmetry": "A2u (∥ c)", "relative_intensity": 2, "raman_active": false, "kinetic_energy": "Na 78%, O 17%"}, {"frequency_cm-1": 255, "symmetry": "Eu (⊥ c)", "relative_intensity": 0, "raman_active": false, "kinetic_energy": "O 49%, Na 47%"}, {"frequency_cm-1": 264, "symmetry": "Eg", "relative_intensity": null, "raman_active": true, "kinetic_energy": "O 86%", "motion": "bends Si₆O₁₈ groups"}, {"frequency_cm-1": 265, "symmetry": "A1u", "relative_intensity": null, "raman_active": false, "kinetic_energy": "O 89%", "motion": "bends Si₆O₁₈ groups"}, {"frequency_cm-1": 280, "symmetry": "A2g", "relative_intensity": null, "raman_active": false, "kinetic_energy": "O 97%", "motion": "bends Si₆O₁₈ groups"}, {"frequency_cm-1": 285, "symmetry": "A1g", "relative_intensity": null, "raman_active": true, "kinetic_energy": "O 90%", "motion": "bends Si₆O₁₈ groups"}, {"frequency_cm-1": 311, "symmetry": "A1u", "relative_intensity": null, "raman_active": false, "kinetic_energy": "O 93%", "motion": "bends Si₆O₁₈ groups"}, {"frequency_cm-1": 312, "symmetry": "Eg", "relative_intensity": null, "raman_active": true, "kinetic_energy": "O 83%, Si 15%", "motion": "bends Si₆O₁₈ groups"}, {"frequency_cm-1": 343, "symmetry": "Eu (⊥ c)", "relative_intensity": 3, "raman_active": false, "kinetic_energy": "O 80%", "motion": "bends Si₆O₁₈ groups"}, {"frequency_cm-1": 376, "symmetry": "Eu (⊥ c)", "relative_intensity": 0, "raman_active": false, "kinetic_energy": "O 90%", "motion": "bends Si₆O₁₈ groups"}, {"frequency_cm-1": 386, "symmetry": "Eg", "relative_intensity": null, "raman_active": true, "kinetic_energy": "O 95%", "motion": "bends Si₆O₁₈ groups"}, {"frequency_cm-1": 386, "symmetry": "A2u (∥ c)", "relative_intensity": 4, "raman_active": false, "kinetic_energy": "O 74%", "motion": "bends Si₆O₁₈ groups"}, {"frequency_cm-1": 414, "symmetry": "A1g", "relative_intensity": null, "raman_active": true, "kinetic_energy": "O 89%", "motion": "bends Si₆O₁₈ groups"}, {"frequency_cm-1": 417, "symmetry": "A2u (∥ c)", "relative_intensity": 8, "raman_active": false, "kinetic_energy": "O 61%, Si 37%", "motion": "bends Si₆O₁₈ groups"}, {"frequency_cm-1": 421, "symmetry": "A2g", "relative_intensity": null, "raman_active": false, "kinetic_energy": "Si 53%, O 47%", "motion": "bends Si₆O₁₈ groups"}, {"frequency_cm-1": 427, "symmetry": "Eu (⊥ c)", "relative_intensity": 40, "raman_active": false, "kinetic_energy": "O 57%, Si 41%", "motion": "bends Si₆O₁₈ groups"}, {"frequency_cm-1": 430, "symmetry": "Eg", "relative_intensity": null, "raman_active": true, "kinetic_energy": "O 65%, Si 35%", "motion": "bends Si₆O₁₈ groups"}, {"frequency_cm-1": 498, "symmetry": "Eg", "relative_intensity": null, "raman_active": true, "kinetic_energy": "O 72%, Si 27%", "motion": "bends Si₆O₁₈ groups"}, {"frequency_cm-1": 516, "symmetry": "Eu (⊥ c)", "relative_intensity": 2, "raman_active": false, "kinetic_energy": "O 70%, Si 24%", "motion": "bends Si₆O₁₈ groups"}, {"frequency_cm-1": 520, "symmetry": "A2u (∥ c)", "relative_intensity": 9, "raman_active": false, "kinetic_energy": "O 72%, Si 23%", "motion": "bends Si₆O₁₈ groups"}, {"frequency_cm-1": 535, "symmetry": "A1g", "relative_intensity": null, "raman_active": true, "kinetic_energy": "O 73%, Si 26%", "motion": "bends Si₆O₁₈ groups"}, {"frequency_cm-1": 574, "symmetry": "A1g", "relative_intensity": null, "raman_active": true, "kinetic_energy": "Si 55%, O 45%", "motion": "bends Si₆O₁₈ groups"}, {"frequency_cm-1": 602, "symmetry": "Eu (⊥ c)", "relative_intensity": 6, "raman_active": false, "kinetic_energy": "Si 63%, O 35%", "motion": "stretches Si–O"}, {"frequency_cm-1": 680, "symmetry": "Eg", "relative_intensity": null, "raman_active": true, "kinetic_energy": "Si 72%, O 28%", "motion": "stretches Si–O"}, {"frequency_cm-1": 721, "symmetry": "A1u", "relative_intensity": null, "raman_active": false, "kinetic_energy": "Si 86%", "motion": "stretches Si–O"}, {"frequency_cm-1": 868, "symmetry": "Eg", "relative_intensity": null, "raman_active": true, "kinetic_energy": "O 68%, Si 32%", "motion": "stretches Si–O"}, {"frequency_cm-1": 884, "symmetry": "A2u (∥ c)", "relative_intensity": 21, "raman_active": false, "kinetic_energy": "O 77%, Si 23%", "motion": "stretches Si–O"}, {"frequency_cm-1": 899, "symmetry": "Eu (⊥ c)", "relative_intensity": 100, "raman_active": false, "kinetic_energy": "O 67%, Si 33%", "motion": "stretches Si–O"}, {"frequency_cm-1": 1000, "symmetry": "A2g", "relative_intensity": null, "raman_active": false, "kinetic_energy": "O 82%, Si 18%", "motion": "stretches Si–O antisymmetrically"}, {"frequency_cm-1": 1006, "symmetry": "A1g", "relative_intensity": null, "raman_active": true, "kinetic_energy": "O 72%, Si 28%", "motion": "stretches Si–O symmetrically"}, {"frequency_cm-1": 1023, "symmetry": "A2u (∥ c)", "relative_intensity": 4, "raman_active": false, "kinetic_energy": "O 73%, Si 27%", "motion": "stretches Si–O"}, {"frequency_cm-1": 1042, "symmetry": "Eg", "relative_intensity": null, "raman_active": true, "kinetic_energy": "O 69%, Si 31%", "motion": "stretches Si–O"}, {"frequency_cm-1": 1050, "symmetry": "Eu (⊥ c)", "relative_intensity": 26, "raman_active": false, "kinetic_energy": "O 58%, Si 41%", "motion": "stretches Si–O"}, {"frequency_cm-1": 1054, "symmetry": "Eu (⊥ c)", "relative_intensity": 28, "raman_active": false, "kinetic_energy": "O 81%, Si 19%", "motion": "stretches Si–O antisymmetrically"}, {"frequency_cm-1": 1067, "symmetry": "A1g", "relative_intensity": null, "raman_active": true, "kinetic_energy": "O 57%, Si 43%", "motion": "stretches Si–O antisymmetrically"}, {"frequency_cm-1": 1088, "symmetry": "Eg", "relative_intensity": null, "raman_active": true, "kinetic_energy": "O 76%, Si 24%", "motion": "stretches Si–O"}, {"frequency_cm-1": 1113, "symmetry": "A2u (∥ c)", "relative_intensity": 41, "raman_active": false, "kinetic_energy": "O 76%, Si 24%", "motion": "stretches Si–O"}]}}, "ground_state": {"method": "r²SCAN", "program": "dft", "energy_above_hull_meV_per_atom": 12, "magnetic_order": "none"}, "notes_on_the_results": {"notes": ["No line or strength counts as a value, since the structure is unstable.", "The Born charges, as means over directions and each element's atoms, are 1.09 for Na, 4.67 for Ce, 3.31 for Si and −1.85 for O. A line's dipole needn't follow from the mean Born charges, since their principal values run from −3.53 to −1.16 for O.", "An imaginary frequency means that in r²SCAN the crystal would distort along that vibration. Moving the atoms along the vibration at 54i cm⁻¹ would lower the space group to R-3."]}, "run_times": {"this_property": ["r²SCAN DFPT Γ-point phonons, permittivity and Born charges with their ground state (33 atoms, 50 k-points, 72-point k-mesh for the field's response in a reduced basis): 21 min on 16 vCPUs (AMD EPYC)."]}}